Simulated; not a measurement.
{"formula": "Ta6Nb2Au", "space_group": "C2/m", "property": "Bader charges", "method": {"name": "r²SCAN, with Bader's analysis of the density", "program": "our DFT code", "known_error": "In our tests on over 100 crystals, our DFT code's and VASP's mean charges of an element differed by 0.01 e in the median, and by about 0.3 e at most, in perchlorates, where our DFT code's match a calculation with all the electrons."}, "notes": ["Sites are numbered by element in the order of the structure's list, and are given only where an element's atoms differ by 0.05 e or more.", "A Bader charge is not an oxidation state: in a salt it's usually smaller, and in an alloy it also counts how the atoms share the space.", "Our own script averages the atoms' charges, and gives any maximum of the density on a bond between two like atoms of a non-metal or metalloid to those atoms.", "Electrons between the atoms, as in an electride, count as an atom's unless the density has a maximum there.", "The values leave out spin–orbit coupling."], "structure": {"cell": {"a": 13.487, "b": 4.673, "c": 5.465, "beta": 110.93}, "sites": [["Ta", "4i", 0.2256, 0, 0.1108], ["Ta", "4i", 0.335, 0, 0.6657], ["Ta", "4i", 0.4433, 0, 0.2313], ["Nb", "4i", 0.1135, 0, 0.5593], ["Au", "2a", 0, 0, 0]], "relaxed_in": "r²SCAN", "starting_structure": "a calculated one from the Alexandria database"}, "values": {"mean_charges_e": {"Ta": 0.16, "Nb": 0.33, "Au": -1.6}, "charges_of_unlike_sites_e": {"Ta1": 0.14, "Ta2": 0.08, "Ta3": 0.24}, "mean_basin_volumes_Å3": {"Ta": 17.6, "Nb": 16.3, "Au": 22.6}}, "ground_state": {"method": "r²SCAN", "program": "our DFT code", "energy_above_hull_meV_per_atom": 46, "magnetic_order": "none"}, "run_times": {"this_property": ["Our DFT code, r²SCAN single point with Bader charges (9 atoms, 576 k-points): 25 s on 16 vCPUs (AMD EPYC)."]}}